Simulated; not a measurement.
{"formula": "MgTe", "space_group": "P6_3mc", "property": "a calculation that gave no result", "of": {"calculation": "a search for hops in a learned potential", "settings": {"ion": "Te", "by": "interstitial"}}, "method": {"name": "a search for hops in a learned potential, for the crystal as relaxed in r²SCAN+rVV10", "program": "UPET 0.3.1, and the DFT code"}, "notes": ["The remaining notes are on the crystal's structure and ground state.", "The gap in r²SCAN+rVV10 is typically 20 to 30% too narrow, by our tests.", "With spin–orbit coupling a gap in r²SCAN+rVV10 is usually too narrow, so it needn't be nearer the real one than the gap without."], "structure": {"cell": {"a": 4.559, "c": 7.426}, "sites": [["Mg", "2b", "1/3", "2/3", 0], ["Te", "2b", "1/3", "2/3", 0.3762]], "relaxed_in": "r²SCAN+rVV10", "starting_structure": "a measured one from the Crystallography Open Database"}, "ground_state": {"method": "r²SCAN+rVV10", "program": "dft", "energy_above_hull_meV_per_atom": 0, "magnetic_order": "none"}, "notes_on_the_results": {"notes": ["No barrier is given for interstitial Te, since the search in the learned potential failed to reach the saddle of a hop that may decide the barrier, and a second search, in PET-OMat, gave no sound path either. So DFT had no sound path to calculate. The search ran in the learned potential PET-MAD, in a supercell of 48 atoms that repeats every 11.8 Å, with the crystal's lattice held. The interstitial and its saddles were then relaxed again in a cell of 192 atoms (19.7 Å), whose energies are given. The potential has no notion of charge. The interstitial can rest in several forms. Form A is a pair of Te atoms 2.80 Å apart that share one Te site. Form B, which is 0.24 eV higher, is a pair of Te atoms 2.79 Å apart that share one Te site. Form C, which is 0.38 eV higher, is at (0.03, 0.47, 0.18), with 2 Mg at 2.71 to 2.88 Å and 2 Te at 2.79 to 3.20 Å (1 atom of Mg has moved 1.1 Å). Energies are counted from the interstitial's lowest form. The interstitial's lowest hops are one from form B to form C, in which 2 atoms move together, by 1.60 and 1.25 Å, with its saddle at 0.42 eV; one from form A to form A, of 2.20 Å along a, at 0.48 eV; one from form A to form A, in which 3 atoms move together, by 1.76, 1.50 and 1.49 Å, at 0.56 eV; one from form A to form B, of 2.00 Å, at 0.57 eV. Of 12 candidate hops, 8 were followed to a saddle, and 4 of those proved to be several hops in a row. As the potential relaxes them, without DFT, the hops that it followed to a saddle cross the crystal in the ab plane at 0.56 eV, which is at best an upper limit. That figure doesn't count as a value. Halfway along, and roughly relaxed by the potential in the smaller cell, one hop whose saddle wasn't reached lies at 0.45 eV. The search broke down there, so that is no result. Every barrier, place, length and energy here, but the perfect crystal's, comes from structures that the learned potential relaxed and DFT didn't. Fixed settings of the search for hops, unless a run says otherwise: BFGS relaxes the defect's forms to 0.015 eV/Å or for 150 steps, whichever comes first. A band starts with 5 to 9 images between its ends, and has springs of 1 eV/Å² and the improved tangent. FIRE moves it to 0.3 eV/Å or for 25 steps, and then, with its top image climbing and looser limits for the others, to 0.04 eV/Å or for 80 steps. A band that passes a resting place is split there. A top image that hasn't settled is then moved on its own, by BFGS. A hop is given up if its ends relax to other places, if over 0.12 eV/Å is left on its top image, or if an atom jumps over 2.2 Å between images. In a larger cell BFGS relaxes each form and saddle to 0.01 eV/Å or for 110 steps, with a saddle kept from moving along its band. Any band still running 120 minutes into the search is stopped, and so is any relaxation at 180 minutes. Within one search, any second potential only recalculates the energies, with no atom moved, and its figures aren't given here."]}, "run_times": {"this_calculation": ["The learned potential PET-MAD, relaxations and nudged elastic bands for an interstitial's hops (49 atoms, at least 8 paths, minima and saddles relaxed again with 193 atoms): 10 min on 16 vCPUs (Intel Xeon).", "The learned potential PET-OMat, relaxations and nudged elastic bands for an interstitial's hops (49 atoms, at least 11 paths, minima and saddles relaxed again with 193 atoms): 7.6 min on 16 vCPUs (Intel Xeon).", "Together these used 4.7 vCPU-hours."]}}